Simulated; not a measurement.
{"formula": "Ca5In3", "space_group": "P-62m", "property": "Bader charges", "method": {"name": "r²SCAN, with Bader's analysis of the density", "program": "our DFT code", "known_error": "In our tests on over 100 crystals, our DFT code's and VASP's mean charges of an element differed by 0.01 e in the median, and by about 0.3 e at most, in perchlorates, where our DFT code's match a calculation with all the electrons."}, "notes": ["A Bader charge is not an oxidation state: in a salt it's usually smaller, and in an alloy it also counts how the atoms share the space.", "Our own script averages the atoms' charges, and gives any maximum of the density on a bond between two like atoms of a non-metal or metalloid to those atoms.", "Electrons between the atoms, as in an electride, count as an atom's unless the density has a maximum there."], "structure": {"cell": {"a": 9.004, "c": 3.437}, "sites": [["Ca", "2c", "1/3", "2/3", 0], ["Ca", "3f", 0.251, 0, 0], ["In", "3g", 0.6319, 0, 0.5]], "relaxed_in": "r²SCAN", "starting_structure": "a calculated one from the Alexandria database"}, "values": {"mean_charges_e": {"Ca": 1.23, "In": -2.06}, "mean_basin_volumes_Å3": {"Ca": 17.4, "In": 51.4}}, "ground_state": {"method": "r²SCAN", "program": "our DFT code", "energy_above_hull_meV_per_atom": 31, "magnetic_order": "none"}, "run_times": {"this_property": ["Our DFT code, r²SCAN single point with Bader charges (8 atoms, 540 k-points): 32 s on 4 vCPUs (AMD EPYC)."]}}